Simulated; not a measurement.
{"formula": "Bi2Ge3Te6", "space_group": "R-3m", "property": "Seebeck coefficient against doping and temperature", "of": {"carriers": "holes"}, "method": {"name": "Boltzmann equation at a constant relaxation time, on r²SCAN's bands with spin–orbit coupling and without rVV10", "program": "The DFT code and BoltzTraP2 26.3.1", "known_error": "In our tests on six undoped semimetals at 300 K, it had the wrong sign in four, and missed the measured coefficients by 9 to 177 μV/K. In later tests with the DFT code on ScAs and WSi₂, whose bands overlap by over 1 eV, it had the right signs, and missed their small coefficients by up to 7 μV/K. In our tests on 18 doped crystals with gaps under 1 eV in r²SCAN, it missed 76 measured coefficients by 24 μV/K in the median, and nine in ten by under 100. Our checks add no k-points between the lines that a note describes, so a value can occasionally be off by several times what they show, above all where many bands cross near an edge, as in a supercell."}, "notes": ["Each mass is that of one parabolic band with as many holes and the same conductivity or Seebeck coefficient. Those are of the holes alone, and count the undoped crystal's own among them.", "The values without an axis are for grains of all orientations side by side.", "While one sign of carrier conducts, the coefficient depends on how the relaxation time changes with energy, and not on its length. The second set of values has scattering in proportion to the density of states, which in doped crystals missed measurements by more, nearly always falling short, and sometimes had the wrong sign.", "The highest power factor is sought among the dopings of 10¹⁷ to 10²¹ per cm³ that give the coefficient the carriers' own sign, and leave the Fermi level within 0.5 eV of the gap.", "Doping only moves the Fermi level in the static crystal's bands, which is crude at 10²¹ per cm³. Phonon drag and polarons are left out, and whether the crystal can be so doped or so heated isn't calculated.", "The remaining notes are on the crystal's structure and ground state.", "The ground state's two gaps alone don't show whether spin–orbit coupling has inverted the bands.", "Without spin–orbit coupling, the gap in r²SCAN+rVV10 of a compound of Pb, Bi or Po can be far wider than the real one, as it is in PbTe and Bi₂Te₃.", "With spin–orbit coupling a gap in r²SCAN+rVV10 is usually too narrow, unless the bands are inverted, so it needn't be nearer the real one than the gap without."], "caution": "Some of these results are doubtful; see the notes after them.", "structure": {"cell": {"a": 4.282, "c": 62.696}, "sites": [["Bi", "6c", 0, 0, 0.4475], ["Ge", "3a", 0, 0, 0], ["Ge", "6c", 0, 0, 0.2795], ["Te", "6c", 0, 0, 0.0803], ["Te", "6c", 0, 0, 0.191], ["Te", "6c", 0, 0, 0.3602]], "relaxed_in": "r²SCAN+rVV10", "starting_structure": "a guess, made by putting other elements into another crystal's structure, and relaxing or resizing it with learned potentials"}, "values": {"net_doping_per_cm3": [1e+18, 1e+19, 1e+20, 1e+21], "seebeck_coefficient_microvolt_per_K": {"300 K": [252, 300, 175, 40], "600 K": [153, 211, 241, 80], "900 K": [110, 129, 218, 116]}, "seebeck_coefficient_with_scattering_by_density_of_states_microvolt_per_K": {"300 K": [null, null, 10, 5], "600 K": [-25, -4, 46, 14], "900 K": [-39, -35, 4, 26]}, "seebeck_coefficient_by_axis_microvolt_per_K": {"a": {"300 K": [218, 280, 166, 39], "600 K": [108, 171, 232, 78], "900 K": [73, 92, 197, 113]}, "c": {"300 K": [513, 401, 203, 41], "600 K": [409, 393, 269, 86], "900 K": [300, 305, 285, 123]}}, "conductivity_over_relaxation_time_1e18_per_ohm_m_s": {"300 K": [0.36, 1.5, 12, 71], "600 K": [2.2, 2.5, 9.1, 57], "900 K": [5.2, 5.4, 8.6, 47]}, "conductivity_over_relaxation_time_by_axis_1e18_per_ohm_m_s": {"a": {"300 K": [0.47, 1.9, 14, 77], "600 K": [2.9, 3.1, 10, 62], "900 K": [6.5, 6.6, 9.8, 51]}, "c": {"300 K": [0.12, 0.74, 8.7, 60], "600 K": [1.0, 1.4, 6.8, 48], "900 K": [2.5, 2.8, 6.1, 40]}}, "undoped_seebeck_coefficient_microvolt_per_K": {"300 K": 148, "600 K": 145, "900 K": 107}, "undoped_seebeck_coefficient_with_scattering_by_density_of_states_microvolt_per_K": {"300 K": 55, "600 K": -27, "900 K": -39}, "undoped_seebeck_coefficient_by_axis_microvolt_per_K": {"a": {"300 K": 112, "600 K": 100, "900 K": 70}, "c": {"300 K": 501, "600 K": 410, "900 K": 299}}, "undoped_conductivity_over_relaxation_time_1e18_per_ohm_m_s": {"300 K": 0.3, "600 K": 2.2, "900 K": 5.2}, "undoped_conductivity_over_relaxation_time_by_axis_1e18_per_ohm_m_s": {"a": {"300 K": 0.41, "600 K": 2.8, "900 K": 6.5}, "c": {"300 K": 0.084, "600 K": 0.97, "900 K": 2.5}}, "undoped_carriers_of_each_sign_per_cm3": {"300 K": 1.1e+18, "600 K": 1.4e+19, "900 K": 4.4e+19}, "fermi_level_below_the_valence_band_top_eV": {"300 K": [-0.02, 0.03, 0.1, 0.23], "600 K": [-0.06, -0.05, 0.04, 0.21], "900 K": [-0.1, -0.09, -0.02, 0.18]}, "conductivity_mass_in_electron_masses": {"300 K": [0.17, 0.19, 0.23, 0.4], "600 K": [0.3, 0.3, 0.32, 0.49], "900 K": [0.43, 0.43, 0.44, 0.6]}, "seebeck_mass_in_electron_masses": {"300 K": [0.84, 1.1, 1.7, 1.3], "600 K": [1.5, 1.6, 1.6, 1.4], "900 K": [1.6, 1.6, 1.6, 1.5]}, "highest_power_factor_over_relaxation_time_1e10_W_per_m_K2_s": {"300 K": 41, "600 K": 65, "900 K": 75}, "doping_at_that_power_factor_per_cm3": {"300 K": 2e+20, "600 K": 3e+20, "900 K": 5e+20}, "seebeck_coefficient_at_that_power_factor_microvolt_per_K": {"300 K": 136, "600 K": 171, "900 K": 167}, "gap_of_these_bands_eV": 0.07}, "ground_state": {"method": "r²SCAN+rVV10", "program": "dft", "energy_above_hull_meV_per_atom": 43, "magnetic_order": "none"}, "notes_on_the_results": {"notes": ["The undoped crystal's own electrons and holes change the coefficient by 10 μV/K or more up to 10¹⁸ per cm³ at 300 K, up to 10²⁰ at 600 K and up to 10²⁰ at 900 K, and the second set's often at heavier doping and lower temperature too. Those values hang on the gap, and on giving electrons and holes the same relaxation time. r²SCAN usually makes a gap too narrow. HSE06 gives these bands a gap of 0.19 eV.", "The bands have a gap of 0.07 eV, against a gap of 0.67 eV without spin–orbit coupling. A narrow gap or an overlap can change much with the method, and these results with it.", "The sums count the calculated bands' states within 1.2 eV of the band edges, with BoltzTraP2's limit on the Fermi function's argument (fd._FD_XMAX) set to 60. For the second set, our script finds the mean squared velocity at each energy in bins of 0.005 meV, on up to eight randomly shifted k-meshes.", "BoltzTraP2 interpolated the bands from 1,977 k-points that symmetry leaves distinct, and misses further points near the edges by about 1 meV. The crystal's lattice planes lie up to 20.9 Å apart, so each k-point near a band edge was put on a line of 16 across the zone, at right angles to those planes. As a check, the sums were repeated with lines of half as many, and with a Fourier series that is smoother from one line to the next, and on a coarser mesh of the interpolated bands, each time with other random shifts. That changes the given tables of Seebeck coefficients and conductivities by 4% or less, with a coefficient's size taken as at least 86 μV/K and at most 500. Any that it changes by over 5%, or doesn't give, is null, as is an axis's coefficient wherever its conductivity is. So is any mass or power factor that rests on one, or itself changes by over 10%, or whose best doping isn't settled.", "The undoped values hang on the gap, and the coefficient above all on the assumption that electrons and holes have the same relaxation time. At 600 and 900 K the two sets disagree even in its sign, so the bands alone don't settle it."]}, "run_times": {"this_property": ["r²SCAN single point, 2 runs (11 atoms): 11 s (49 k-points) and 14 s (169 k-points) on 4 vCPUs (AMD EPYC).", "r²SCAN single point with band energies (11 atoms, 100 k-points, bands at 49 k-points): 7 s on 16 vCPUs (AMD EPYC).", "r²SCAN single point with band energies (11 atoms, 100 k-points, bands at 28 k-points): 21 s on 4 vCPUs (AMD EPYC).", "r²SCAN+SOC single point with band energies, 4 runs (11 atoms, 64 k-points): from 20 s (bands at 21 k-points) to 66 s (bands at 111 k-points) on 16 vCPUs (AMD EPYC), summing to 2.8 min.", "r²SCAN+SOC single point with band energies, 8 runs (11 atoms, 64 k-points): from 79 s (bands at 218 k-points) to 6.5 min (bands at 217 k-points) on 16 vCPUs (Intel Xeon), summing to 23 min.", "BoltzTraP2, band interpolation and Boltzmann transport, 4 runs (11 atoms, 11 bands): from 76 s (997 irreducible k-points) to 2.9 min (1,977 irreducible k-points) on 4 vCPUs, summing to 7.8 min.", "Together these used 7.4 vCPU-hours."]}}